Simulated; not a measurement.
{"material": "amorphous Co₅₉Fe₃₁B₁₀", "nominal_atomic_percent": {"B": 10.0, "Co": 59.0, "Fe": 31.0}, "how_its_cells_were_made": "The learned potential PET-OMat-S 1.0 cooled 4 melts of about 100 atoms (starting temperature 2700 to 2900 K) at 75 to 80 K/ps, with its pressure corrected to DFT's, to 45% of their starting temperature, and then to 300 K in a few ps. VASP, in r²SCAN at one k-point, with collinear spin from a ferromagnetic start, then relaxed each glass's atoms and volume at 0 K. So fast a quench leaves more disorder than a real glass has, and the composition may really crystallise or unmix.", "cell": "Number 2 of 4. One cell's values scatter about the glass's.", "atoms_in_the_cell": {"B": 10, "Co": 60, "Fe": 31}, "structure": {"method": "A learned potential's quench, relaxed in r²SCAN by VASP.", "cubic_cell_side_angstrom": 10.281, "positions_angstrom": {"B": [[8.87, 4.66, 3.79], [7.59, 6.76, 1.25], [1.48, 7.18, 7.42], [6.04, 9.58, 1.21], [9.65, 6.15, 4.29], [9.33, 0.05, 8.72], [8.78, 7.81, 6.8], [2.59, 8.94, 0.34], [3.81, 3.87, 8.97], [5.22, 7.57, 8.89]], "Co": [[4.63, 9.38, 9.93], [0.09, 5.6, 10.14], [3.61, 5.87, 5.1], [5.49, 9.93, 3.25], [5.48, 2.98, 8.05], [6.93, 4.18, 3.43], [0.48, 1.4, 1.56], [2.97, 2.21, 8.01], [1.51, 9.66, 2.15], [4.44, 7.99, 4.48], [3.46, 6.84, 7.85], [9.65, 1.46, 5.07], [5.23, 5.47, 8.94], [4.28, 2.34, 6.02], [8.89, 0.07, 6.79], [2.43, 5.35, 9.29], [9.41, 2.56, 7.14], [3.81, 7.08, 0.11], [2.31, 0.76, 10.16], [8.03, 6.16, 5.7], [9.04, 3.89, 9.26], [6.92, 9.78, 8.59], [2.73, 2.58, 1.95], [7.06, 7.2, 7.9], [0.03, 3.56, 1.04], [3.7, 6.27, 2.66], [9.36, 7.66, 0.93], [3.74, 4.42, 7.04], [6.59, 3.69, 9.94], [6.18, 2.1, 4.17], [8.89, 8.59, 4.87], [0.31, 7.18, 5.66], [10.14, 1.74, 9.61], [1.4, 5.73, 3.98], [10.13, 4.5, 5.65], [1.78, 5.44, 6.52], [5.45, 6.42, 6.49], [2.53, 3.8, 4.48], [2.17, 7.82, 3.86], [0.4, 3.48, 3.44], [2.01, 4.86, 1.7], [9.57, 0.08, 3.0], [1.94, 3.13, 10.08], [7.84, 8.83, 2.41], [5.79, 4.16, 5.73], [7.62, 0.24, 4.46], [7.75, 5.87, 9.68], [8.28, 2.26, 0.69], [6.66, 8.16, 4.44], [6.73, 8.04, 0.01], [7.11, 0.82, 2.18], [2.83, 0.27, 6.32], [8.0, 6.5, 3.14], [5.17, 0.1, 5.47], [4.82, 8.76, 7.25], [1.54, 1.36, 3.73], [10.26, 7.94, 3.15], [5.97, 5.54, 1.41], [3.69, 8.57, 2.05], [2.61, 8.23, 6.08]], "Fe": [[4.08, 0.53, 1.6], [0.3, 8.86, 7.4], [6.23, 1.02, 10.25], [0.98, 0.89, 7.81], [8.62, 2.45, 2.99], [5.76, 7.67, 2.22], [9.74, 6.08, 7.77], [6.81, 1.65, 6.48], [1.63, 7.26, 1.46], [0.8, 9.71, 5.02], [4.23, 2.19, 10.1], [8.08, 3.37, 5.32], [7.43, 4.52, 7.53], [0.93, 3.8, 8.03], [7.0, 9.08, 6.43], [3.93, 1.78, 3.82], [4.86, 0.69, 8.0], [1.56, 2.38, 5.93], [1.31, 7.44, 9.4], [10.12, 5.67, 2.24], [5.82, 2.81, 1.74], [0.5, 9.56, 10.13], [8.12, 4.55, 1.39], [2.65, 9.22, 8.42], [4.08, 4.46, 0.69], [5.79, 6.02, 4.11], [3.14, 9.89, 4.03], [4.45, 4.12, 3.3], [8.91, 8.19, 8.95], [8.46, 10.12, 0.39], [7.82, 1.79, 8.65]]}}, "density": {"method": "The volume that VASP's r²SCAN gave after the learned potential's quench.", "known_error": "Against 31 measured amorphous metals it was 3% high on average, and its root-mean-square error in a change was 9%.", "g_per_cm3": 8.21}}